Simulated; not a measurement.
{"formula": "Er2CuGe4O12", "space_group": "P-1", "property": "magnetic ground state among collinear orders", "method": {"name": "r²SCAN", "program": "our DFT code", "known_error": "On insulators without a U in our tests, it told rightly whether a magnet has a net moment or is an antiferromagnet in 124 of 135, missed measured ordered moments by 0.4 μB on average, and gave an order to 9 of 22 that really have none. Its competing phases and elements may have used one too. Put on one zero, their energies agreed within 0.13 meV per atom in nine of ten, but about one magnetic run in fifty ended in another state."}, "notes": ["The moments are spins alone, and a site's is that within a sphere whose radius is about 0.4 of its atom's shortest bond.", "A label such as O3 counts that element's sites, in the structure's order.", "Er is calculated as trivalent, with its 4f electrons held in the core, so their moment and levels are left out. Its PAW file is pslibrary's, regenerated with an added f projector that was set by agreement with VASP."], "caution": "Some of these results are doubtful; see the notes after them.", "structure": {"cell": {"a": 4.923, "b": 7.14, "c": 7.844, "alpha": 66.59, "beta": 87.34, "gamma": 77.51}, "sites": [["Er", "2i", 0.0467, 0.7687, 0.4529], ["Cu", "1a", 0, 0, 0], ["Ge", "2i", 0.4197, 0.3821, 0.7932], ["Ge", "2i", 0.4612, 0.1644, 0.2247], ["O", "2i", 0.2169, 0.4235, 0.6024], ["O", "2i", 0.2257, 0.065, 0.3903], ["O", "2i", 0.2481, 0.0109, 0.7963], ["O", "2i", 0.2524, 0.7734, 0.1941], ["O", "2i", 0.2673, 0.3032, 0.0103], ["O", "2i", 0.409, 0.6574, 0.712]], "relaxed_in": "r²SCAN", "starting_structure": "a measured one from the Crystallography Open Database"}, "values": {"magnetic_order_without_4f_moments": "ferromagnetic", "kind_of_order_is_decided_in_this_method": false, "net_moment_without_4f_moments_μB_per_formula_unit": 1.0, "magnetisation_without_4f_moments_T": 0.047, "site_moments_without_4f_moments_μB": {"Cu": 0.71, "O3": 0.06, "O4": 0.06}, "list_of_orders": [{"order": "spins opposed in none of the Cu–Cu pairs at 4.92 Å, all at 7.14 Å and none at 7.84 Å", "energy_meV_per_magnetic_atom": -0.3}, {"order": "spins opposed in none of the Cu–Cu pairs at 4.92 Å, all at 7.14 Å and all at 7.84 Å", "energy_meV_per_magnetic_atom": -0.2}, {"order": "spins opposed in all of the Cu–Cu pairs at 4.92 Å, none at 7.14 Å and none at 7.84 Å", "energy_meV_per_magnetic_atom": -0.2}, {"order": "spins opposed in all of the Cu–Cu pairs at 4.92 Å, none at 7.14 Å and all at 7.84 Å", "energy_meV_per_magnetic_atom": -0.2}, {"order": "parallel spins", "energy_meV_per_magnetic_atom": 0}]}, "ground_state": {"method": "r²SCAN", "program": "our DFT code", "energy_above_hull_meV_per_atom": 29}, "notes_on_the_results": {"notes": ["By their coarse meshes of k-points, the list's energies can be several meV off.", "The magnetic order is undecided, since the lowest states are too close to rank with confidence. One of them has opposed spins and no net moment, and the values are for another.", "No state is clearly lower than this one, of those found from nine collinear starts. The list's distances and energies, per Cu, are from rougher runs with fewer k-points, on the structure relaxed from parallel spins. With the full k-points, and relaxed only where that promised a gain, the best other state lies 0.2 meV per Cu lower. That is so slight that parallel spins are shown by convention. The gap depends on the order: in r²SCAN and on the same k-points, another state, with opposed spins and no net moment, has a gap that is 0.08 eV wider. The list leaves out further states, from −0.2 up.", "Without a U, the gap in r²SCAN of a compound with moments on an open d shell can be several times too narrow."]}}